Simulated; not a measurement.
{"formula": "Ag2Sc2TiS6", "space_group": "P-31m", "property": "band gap under pressure", "method": {"name": "r²SCAN, from cells of slightly less and more volume with the shape and atoms relaxed, at 0 K", "program": "dft", "known_error": "In our tests of r²SCAN on nine mostly stiff crystals without moments, the gap's dE/d ln V was on average 1.0 eV from the measured one and its dE/dP 7 meV per GPa, though a soft crystal's error per GPa can be many times that."}, "notes": ["The remaining notes are on the crystal's structure and ground state.", "r²SCAN puts Cu's and Ag's filled d levels too high, so such a compound's gap is typically 0.6 to 1.1 eV too narrow, and can close."], "values": {"gap_slope_with_pressure_meV_per_GPa": -43.0, "gap_slope_with_log_volume_eV": 2.89, "least_direct_gap_slope_with_log_volume_eV": 2.48, "hydrostatic_bulk_modulus_GPa": 67.2}, "structure": {"cell": {"a": 6.267, "c": 6.348}, "sites": [["Ag", "2c", "1/3", "2/3", 0], ["Sc", "2d", "1/3", "2/3", 0.5], ["Ti", "1b", 0, 0, 0.5], ["S", "6k", 0.3187, 0, 0.2746]], "relaxed_in": "r²SCAN", "starting_structure": "a calculated one from the Alexandria database"}, "ground_state": {"method": "r²SCAN", "program": "dft", "energy_above_hull_meV_per_atom": 18, "band_gap_eV": 0.68, "magnetic_order": "none"}, "notes_on_the_results": {"notes": ["With 2% less and more volume (steps of 0.02 in ln V), and the shape and atoms relaxed, the pressure changes by +1.41 and −1.27 GPa, which is a bulk modulus of 67.2 GPa. Each 1% of volume changes a by 0.27% and c by 0.46%.", "The r²SCAN gap changes by −59 meV when squeezed and by +57 meV when stretched, so dE/d ln V is 2.89 eV and dE/dP is −43.0 meV per GPa.", "The least direct gap changes by −52 meV when squeezed and by +48 meV when stretched, so its dE/d ln V is 2.48 eV and its dE/dP is −36.9 meV per GPa."]}, "run_times": {"this_property": ["r²SCAN relaxation in a fixed cell, 5 runs (11 atoms, 6×6×6 k-mesh): from 8 s (2 steps) to 10 s (3 steps) on 16 vCPUs (AMD EPYC), summing to 47 s.", "r²SCAN single point with band energies, 3 runs (11 atoms, 5×5×5 k-mesh): from 9 s (bands at 19 k-points) to 15 s (bands at 38 k-points) on 4 vCPUs (AMD EPYC), summing to 34 s.", "Together these used 15 vCPU-minutes."]}}